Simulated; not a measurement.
{"formula": "ScHf2Zr7", "space_group": "Immm", "property": "orbital make-up of the electronic states", "method": {"name": "r²SCAN, with Löwdin's projections of the states", "program": "our DFT code", "known_error": "In our tests on 61 crystals, our DFT code and VASP agreed within 0.05 eV on a centre and 1 point on a share nine times in ten, but another choice of orbitals often changes a share by 10 to 60% of itself, and typically moves a centre by 0.1 eV, or by 0.3 for an early metal's d and 0.7 for a metal's p."}, "notes": ["Our DFT code projects the states on free atoms' orbitals, made orthogonal by Löwdin's method, and our own script averages over energy, so counts and shares are approximate.", "A shell's centre is the mean energy of the middle 80% of its filled states, over all its element's atoms, and its marks are the means around their 10% and 90% points. Its count includes its share of the bonds, so a formally empty shell has one too.", "Energies are from the Fermi level, and states are counted down to −17 eV. A shell may have gaps between its marks, so its centre is a mean and needn't be a level. Weight in a distant band can pull a mark far out, and the centre too.", "Densities of states are of both spins, and are converged to about 5%, except beside narrow peaks and in dips. Those at the Fermi level are averaged over about 0.1 eV, so beside a steep edge they take in its tail.", "The rest of the states lies in shells that aren't named, such as most elements' outer s, or in no orbital, as between the atoms. Most metals' empty p shells aren't projected on, so their neighbours' counts and shares take in part of that weight.", "The d shell of Sc is wide enough to take in part of the neighbours' states, so its weight in the filled states and at the Fermi level can be too high.", "These states are calculated without spin–orbit coupling, which would split Hf 5d."], "structure": {"cell": {"a": 4.942, "b": 6.292, "c": 14.886}, "sites": [["Sc", "2a", 0, 0, 0], ["Hf", "4j", 0.5, 0, 0.2958], ["Zr", "2d", 0.5, 0, 0.5], ["Zr", "4i", 0, 0, 0.2031], ["Zr", "8l", 0, 0.2468, 0.3955]], "relaxed_in": "r²SCAN", "starting_structure": "a calculated one from the Alexandria database"}, "values": {"filled_shells": {"Sc 3d": {"electrons_per_atom": 1.7, "centre_eV": -1.1, "lower_mark_eV": -2.5, "upper_mark_eV": -0.2}, "Hf 5d": {"electrons_per_atom": 3.1, "centre_eV": -1.5, "lower_mark_eV": -2.7, "upper_mark_eV": -0.4}, "Zr 4d": {"electrons_per_atom": 3.1, "centre_eV": -1.37, "lower_mark_eV": -2.7, "upper_mark_eV": -0.3}}, "states_at_the_fermi_level_per_eV_per_atom": 0.94, "mean_states_per_eV_per_atom_in_ranges_from_the_fermi_level": {"−1.5 to 0 eV": 1.21, "−0.3 to 0 eV": 1.1, "0 to 0.3 eV": 1.02, "0 to 1.5 eV": 1.26}, "shares_at_the_fermi_level_percent": {"Zr 4d": 68, "Hf 5d": 13, "Sc 3d": 7, "the rest": 12}, "states_at_the_fermi_level_per_eV_per_atom_of_its_element": {"Sc 3d": 0.68, "Hf 5d": 0.62, "Zr 4d": 0.91}}, "ground_state": {"method": "r²SCAN", "program": "our DFT code", "energy_above_hull_meV_per_atom": 80, "magnetic_order": "none"}, "notes_on_the_results": {"notes": ["Within 1.5 eV of the Fermi level the density of states, per eV and atom and averaged over about 0.1 eV, is highest (1.66) at +1.15 eV. Within 1.5 eV of the Fermi level it is lowest (0.94) at the Fermi level."]}, "run_times": {"this_property": ["Our DFT code, r²SCAN single point with density of states (10 atoms, 8×8×8 k-mesh, 14×14×14 k-mesh for the density of states): 60 s on 16 vCPUs (AMD EPYC)."]}}